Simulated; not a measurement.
{"formula": "Mg5Pd2Sn2", "space_group": "Cmce", "property": "Bader charges", "method": {"name": "r²SCAN, with Bader's analysis of the density", "program": "our DFT code", "known_error": "In our tests on over 100 crystals, our DFT code's and VASP's mean charges of an element differed by 0.01 e in the median, and by about 0.3 e at most, in perchlorates, where our DFT code's match a calculation with all the electrons."}, "notes": ["A Bader charge is not an oxidation state: in a salt it's usually smaller, and in an alloy it also counts how the atoms share the space.", "Our own script averages the atoms' charges, and gives any maximum of the density on a bond between two like atoms of a non-metal or metalloid to those atoms.", "Electrons between the atoms, as in an electride, count as an atom's unless the density has a maximum there.", "The values leave out spin–orbit coupling."], "structure": {"cell": {"a": 17.473, "b": 6.436, "c": 6.676}, "sites": [["Mg", "4a", 0, 0, 0], ["Mg", "16g", 0.1162, 0.1683, 0.3319], ["Pd", "8f", 0, 0.1356, 0.6429], ["Sn", "8d", 0.2336, 0, 0]], "relaxed_in": "r²SCAN", "starting_structure": "a calculated one from the Alexandria database"}, "values": {"mean_charges_e": {"Mg": 1.49, "Pd": -2.49, "Sn": -1.25}, "mean_basin_volumes_Å3": {"Mg": 7.3, "Pd": 35.7, "Sn": 39.8}}, "ground_state": {"method": "r²SCAN", "program": "our DFT code", "energy_above_hull_meV_per_atom": 126, "magnetic_order": "none"}, "run_times": {"this_property": ["Our DFT code, r²SCAN single point with Bader charges (18 atoms, 270 k-points): 27 s on 16 vCPUs (Intel Xeon)."]}}